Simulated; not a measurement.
{"formula": "YSb", "space_group": "Fm-3m", "property": "relaxed structure and ground state", "method": {"name": "revPBE+D3", "program": "dft", "in_general": "The crystal is relaxed with density functional theory in a plane-wave PAW code, using revPBE+D3, with spin. That is revPBE, a GGA functional, with the D3(BJ) correction for dispersion forces. DFT starts from a learned potential's guess (PET-MAD or PET-OMat) where that lies near the starting structure, and from the starting structure too where the guess goes far. A few collinear magnetic orders are tried wherever a moment survives, and the relaxation keeps the starting symmetry unless such an order lowers it. All this is at 0 K, for perfectly ordered crystals, without zero-point energy, spin–orbit coupling or a Hubbard U."}, "structure": {"cell": {"a": 6.098}, "sites": [["Y", "4a", 0, 0, 0], ["Sb", "4b", 0.5, 0.5, 0.5]], "relaxed_in": "revPBE+D3", "starting_structure": "a measured one from the Crystallography Open Database", "before_relaxation": {"space_group": "Fm-3m", "cell": {"a": 6.164}, "sites": [["Y", "4a", 0, 0, 0], ["Sb", "4b", 0.5, 0.5, 0.5]]}}, "values": {"volume_Å3_per_atom": 28.35, "density_g_per_cm3": 6.17, "formation_energy_eV_per_atom": -1.216, "band_gap_eV": 0.0, "magnetic_order": "none"}, "measured": ["Measured at an unlisted temperature: a = 6.164 Å (Schmidt and McMasters, Journal of the Less-Common Metals 21, 415, 1970; COD 1539216). The relaxed volume is 3.2% smaller."], "notes_on_the_results": {"notes": ["Relaxed YSb: space group Fm-3m, 2 atoms in the primitive cell, 28.35 Å³ per atom, 6.17 g/cm³", "Neighbours: Y has 6 Sb at 3.05 Å [octahedron]. Sb has 6 Y at 3.05 Å [octahedron].", "Formation energy: −1.216 eV per atom, from hcp Y (space group P6_3/mmc) and rhombohedral Sb (space group R-3m).", "Magnetism: no moments. No lower state came from starting with parallel spins.", "Band gap (revPBE+D3): none, so it is a metal. Its electrons could fill whole bands, but these overlap the next by at least 1.31 eV. The density of states at the Fermi level, averaged over about 0.1 eV, is 0.14 per eV per atom."]}, "run_times": {"this_calculation": ["revPBE+D3 single point, 4 runs (2 atoms): from 1 s (1,024 k-points, light settings) to 3 s (6×6×6 k-mesh, spin-polarised) on 4 vCPUs, summing to 8 s.", "revPBE+D3 relaxation, 2 runs (2 atoms): 5 s (12×12×12 k-mesh, 5 steps) and 5 s (16×16×16 k-mesh, 4 steps) on 4 vCPUs.", "revPBE+D3 single point with band energies (2 atoms, 9×9×9 k-mesh, bands at 132 k-points): 2 s on 4 vCPUs (AMD EPYC).", "s-dftd3, D3 dispersion energies at several volumes (2 atoms): 1 s on 4 vCPUs (AMD EPYC).", "Together these used 84 vCPU-seconds."]}}